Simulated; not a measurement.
{"formula": "Ba(VO)2(HSeO3)2(SeO3)2", "space_group": "P2_1/c", "property": "band gap", "method": {"name": "HSE06, without phonons or spin–orbit coupling", "program": "dft", "known_error": "In our tests on seven magnetic oxides of Ti or V, HSE06's gap was 0.9 to 2.2 eV wider than the measured one."}, "notes": ["The least direct gap is taken within one spin.", "HSE06's band edges were sought on its k-mesh, at points where the ground state's bands lie at or near their edges, and where its own levels pointed to a narrower gap. So a place that symmetry doesn't fix is usually taken from those bands, and is only rough.", "Excitations within a partly filled d shell can absorb light far below this gap.", "Coordinates of k are in the reciprocal axes of the conventional cell.", "The remaining notes are on the crystal's structure and ground state.", "r²SCAN+U can choose the wrong magnetic order, or give one to a crystal that really has none.", "A U can give moments to a compound with one d electron that really has none, as it does the metal SrVO₃, and VO₂, whose ions really pair."], "caution": "The crystal's structure or ground state is in some doubt; see the notes after the results.", "structure": {"cell": {"a": 9.72, "b": 7.062, "c": 9.888, "beta": 116.5}, "sites": [["Ba", "2a", 0, 0, 0], ["V", "4e", 0.2053, 0.0248, 0.4463], ["H", "4e", 0.3731, 0.0834, 0.0563], ["Se", "4e", 0.1868, 0.0068, 0.7547], ["Se", "4e", 0.4432, 0.078, 0.3106], ["O", "4e", 0.0051, 0.5648, 0.2187], ["O", "4e", 0.1535, 0.1522, 0.6036], ["O", "4e", 0.195, 0.6896, 0.997], ["O", "4e", 0.2205, 0.1609, 0.8983], ["O", "4e", 0.2718, 0.5204, 0.7835], ["O", "4e", 0.4275, 0.0875, 0.583], ["O", "4e", 0.4447, 0.4961, 0.6423]], "relaxed_in": "r²SCAN+U (U = 1 eV on V)", "starting_structure": "a calculated one from the Materials Project"}, "values": {"band_gap_eV": 3.72, "gap_type": "indirect", "valence_top_at": "Γ", "conduction_bottom_at": "near k = (0.11, 0, −0.44)", "least_direct_gap_eV": 3.76, "least_direct_gap_at": "near k = (0.04, 0, −0.18)", "sizes_of_the_largest_moments_within_atomic_spheres_μB": {"V": 0.72, "O": 0.11}}, "ground_state": {"method": "r²SCAN+U", "program": "dft", "energy_above_hull_meV_per_atom": 0, "band_gap_eV": 2.11, "magnetic_order": "ferromagnetic", "kind_of_order_is_decided_in_this_method": false}, "notes_on_the_results": {"notes": ["At their nearest, the two edges' k-points lie 0.29 Å⁻¹ apart.", "Both edges belong to the majority spin.", "The remaining notes are on the crystal's structure and ground state.", "The magnetic order is undecided, since the lowest states are too close to rank with confidence.", "The gap depends on the order: in r²SCAN+U and on the same k-points, another state, with opposed spins and no net moment, has a gap that is 0.08 eV wider."]}, "run_times": {"this_property": ["HSE06 single point with band energies (46 atoms, 18 k-points, bands at 8 k-points, spin-polarised): 1.8 min on 32 vCPUs (AMD EPYC)."]}}